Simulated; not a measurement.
{"formula": "SrAl2Si2", "space_group": "P-3m1", "property": "Bader charges", "method": {"name": "r²SCAN, with Bader's analysis of the density", "program": "our DFT code", "known_error": "In our tests on over 100 crystals, our DFT code's and VASP's mean charges of an element differed by 0.01 e in the median, and by about 0.3 e at most, in perchlorates, where our DFT code's match a calculation with all the electrons."}, "notes": ["A Bader charge is not an oxidation state: in a salt it's usually smaller, and in an alloy it also counts how the atoms share the space.", "Our own script averages the atoms' charges, and gives any maximum of the density on a bond between two like atoms of a non-metal or metalloid to those atoms.", "Electrons between the atoms, as in an electride, count as an atom's unless the density has a maximum there."], "caution": "The crystal's structure or ground state is in some doubt; see the notes after the results.", "structure": {"cell": {"a": 4.191, "c": 7.442}, "sites": [["Sr", "1a", 0, 0, 0], ["Al", "2d", "1/3", "2/3", 0.3757], ["Si", "2d", "1/3", "2/3", 0.7226]], "relaxed_in": "r²SCAN", "starting_structure": "a calculated one from the Materials Project"}, "values": {"mean_charges_e": {"Sr": 1.38, "Al": 1.82, "Si": -2.51}, "mean_basin_volumes_Å3": {"Sr": 19.6, "Al": 8.8, "Si": 38.0}}, "ground_state": {"method": "r²SCAN", "program": "our DFT code", "energy_above_hull_meV_per_atom": 0, "magnetic_order": "none"}, "notes_on_the_results": {"notes": ["The remaining notes are on the crystal's structure and ground state.", "Learned potentials relaxed some other structures of this formula and put them higher, and DFT didn't calculate them, so one may still be lower."]}, "run_times": {"this_property": ["Our DFT code, r²SCAN single point with Bader charges (5 atoms, 972 k-points): 10 s on 4 vCPUs (Intel Xeon)."]}}